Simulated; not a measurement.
{"material": "amorphous Ge₁₉Te₇₄S₇", "nominal_atomic_percent": {"Ge": 19.0, "S": 7.0, "Te": 74.0}, "how_its_cells_were_made": "A learned potential (a NEP) cooled 6 melts of about 100 atoms (starting temperature 1200 K) at 0.7 K/ps, under 0.3 GPa, and another, PET-MAD, annealed them. VASP, in r²SCAN+rVV10 without spin, then relaxed each glass's atoms and volume at 0 K. The melts were cooled under a load, which was chosen to bring six trial glasses near their measured densities. So fast a quench leaves more disorder than a real glass has, and the composition may really crystallise or unmix.", "cell": "Number 6 of 6. One cell's values scatter about the glass's.", "atoms_in_the_cell": {"Ge": 19, "S": 7, "Te": 74}, "structure": {"method": "A learned potential's quench, last relaxed in r²SCAN+rVV10 by our DFT code.", "cubic_cell_side_angstrom": 15.182, "positions_angstrom": {"Ge": [[6.54, 8.97, 11.98], [5.51, 1.59, 7.61], [7.71, 7.54, 14.66], [8.31, 3.66, 6.53], [3.9, 14.13, 9.12], [2.62, 6.29, 0.35], [11.66, 5.24, 5.38], [0.54, 9.07, 9.92], [2.16, 1.02, 11.35], [2.4, 13.51, 14.59], [4.46, 8.85, 10.75], [0.67, 13.72, 2.74], [14.32, 15.17, 4.08], [11.42, 3.01, 8.02], [10.19, 4.7, 9.32], [0.78, 9.64, 6.4], [0.74, 13.32, 6.42], [3.23, 6.98, 11.8], [12.43, 7.67, 10.3]], "S": [[13.66, 9.11, 9.07], [4.09, 15.1, 7.12], [4.23, 0.38, 10.83], [1.78, 10.18, 8.38], [10.06, 2.24, 6.4], [0.07, 0.24, 6.12], [2.31, 7.62, 13.76]], "Te": [[5.34, 12.44, 2.4], [8.09, 3.05, 12.96], [11.08, 4.34, 11.74], [0.67, 10.24, 12.26], [7.71, 13.4, 8.04], [5.52, 12.15, 9.44], [7.49, 6.53, 12.19], [14.4, 2.43, 3.16], [2.02, 11.15, 0.3], [6.14, 9.66, 14.47], [12.47, 7.96, 5.83], [7.83, 12.54, 1.11], [3.46, 11.16, 11.48], [8.8, 5.82, 5.23], [7.56, 0.78, 9.05], [12.04, 5.42, 2.63], [2.66, 2.27, 4.46], [11.36, 9.0, 12.25], [0.25, 5.95, 1.57], [4.88, 13.26, 13.88], [14.49, 12.03, 1.29], [11.75, 2.44, 2.49], [10.09, 8.36, 0.22], [10.14, 10.28, 6.22], [12.34, 8.43, 2.89], [13.6, 5.37, 10.92], [8.44, 14.98, 2.29], [11.73, 14.23, 8.36], [7.64, 4.32, 9.02], [2.62, 9.84, 4.58], [2.29, 4.07, 6.49], [8.65, 8.58, 2.69], [2.89, 6.97, 4.18], [2.54, 13.0, 4.5], [4.16, 7.79, 1.82], [6.15, 12.58, 5.03], [10.55, 7.18, 8.57], [10.26, 12.35, 13.82], [1.38, 6.56, 9.91], [14.32, 5.62, 14.03], [4.99, 7.91, 8.46], [12.14, 13.74, 1.78], [4.67, 4.83, 12.11], [7.49, 9.36, 7.49], [13.71, 8.86, 13.69], [13.55, 3.8, 6.84], [8.47, 10.2, 10.71], [6.89, 5.64, 1.1], [11.55, 1.31, 10.01], [14.96, 8.69, 2.07], [5.46, 0.55, 15.01], [12.86, 12.58, 10.33], [4.4, 3.64, 2.71], [2.03, 0.18, 1.24], [0.85, 14.34, 12.63], [11.89, 2.12, 14.81], [8.23, 12.66, 11.98], [12.29, 13.87, 12.65], [14.08, 11.47, 6.07], [5.93, 6.23, 5.16], [8.0, 0.46, 13.94], [1.24, 13.42, 9.11], [6.41, 2.4, 5.3], [12.0, 14.13, 4.51], [2.03, 3.49, 12.18], [9.42, 11.12, 3.68], [4.13, 3.58, 8.58], [14.46, 2.77, 14.29], [8.54, 14.13, 4.9], [6.41, 8.96, 4.98], [3.07, 3.69, 0.3], [15.17, 7.14, 6.26], [0.62, 0.96, 9.25], [9.05, 4.22, 0.12]]}}, "density": {"method": "The volume that VASP's r²SCAN+rVV10 gave after the learned potential's quench.", "known_error": "It was about 4% under the measured density in 32 chalcogenide glasses and films.", "g_per_cm3": 5.24}, "thermal_conductivity": {"method": "Calculated by the harmonic theory of Allen and Feldman, in r²SCAN+rVV10 without spin, by our plane-wave PAW DFT code. That relaxed the cell's atoms again at its volume, to 0.003 eV/Å, and found its force constants by perturbation theory, at 300 eV and Γ. They were interpolated to 4×4×4 wavevectors, with the long-ranged forces of the Born charges. A mode's diffusivity sums its couplings to the others by the heat flux, and we gave that sum's delta function a Gaussian's standard deviation of 0.28 meV, which is four spacings of the lower half of the modes. The modes have Bose–Einstein statistics, and the structure is frozen at every temperature. Anharmonicity, the long free paths of sound waves, any electrons' heat and a film's interfaces are left out.", "known_error": "It usually reads low, and it failed its check on changes. For about 35 chalcogenide glasses and films at room temperature, it gave a median of about 0.75 of the measured value, and 0.6 to 1.15 for eight in ten. Most bulk selenides read about 0.7, as did Ge₂Sb₂Te₅, the best-measured film, while one laboratory's films and two Te-rich glasses mostly read high. It followed the changes among bulk Ge–Ga–Se glasses, but among like tellurides it did worse than assuming none. Other temperatures are unchecked, and many such glasses soften or crystallise below 600 K.", "cautions": ["Some of these results are doubtful; see the notes after them."], "at_300_k_w_per_m_k": 0.127, "along_x_y_and_z_at_300_k_w_per_m_k": [0.131, 0.119, 0.13], "by_temperature_w_per_m_k": {"100 K": 0.12, "150 K": 0.124, "200 K": 0.125, "250 K": 0.126, "300 K": 0.127, "400 K": 0.127, "500 K": 0.127, "600 K": 0.127}, "notes_on_the_results": {"cautions": ["In this cell, some interpolated modes away from Γ are imaginary, and are left out."]}}, "dielectric_response": {"method": "Perturbation theory in r²SCAN+rVV10 by our DFT code, on one shifted k-point, with the ions' part from the harmonic modes at Γ. One soft mode can dominate that part in a cell.", "known_error": "These weren't checked against measurements, and defect levels in a quenched cell's gap can inflate them. In 99 chalcogenide cells the electronic constant was a median 6% above that of a method in VASP, and the static one 9%. In this cell, the program warned that the k-points may be too few for this response.", "electronic_dielectric_constant": 15.2, "static_dielectric_constant": 31.4, "mean_born_charges_e": {"Ge": 2.23, "S": -2.19, "Te": -0.36}}, "run_times": ["r²SCAN+rVV10 relaxation, perturbation theory with a field and Allen–Feldman sums in our DFT code (100 atoms): 3,149 s on 16 vCPUs (AMD EPYC)."]}